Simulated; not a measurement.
{"material": "amorphous Hf₀.₆Tb₀.₄O₁.₈ on monolayer WSe₂", "family": "amorphous insulators on monolayer channels", "design": {"channel": "WSe2", "host": "Hf", "guest": "Tb", "share": 0.4, "nitrogen": 0}, "what": "one periodic stack of amorphous Hf₀.₆Tb₀.₄O₁.₈ and monolayer WSe₂, with two interfaces", "formula": "Hf24Tb16W12H8O76Se24", "method": "A stack is periodic, with one perfect trigonal prismatic sheet of 12 formula units between the two faces of a film of the insulator. The film was melted and quenched alone by the learned potential PET-MAD, with every mass set to 25 u, and four hydrogens on each face, which extra anions balance (two H₂O in an oxide). Restraints kept it within 21 Å, the anions apart, and each hydrogen on an anion near its face. That potential, with D3's dispersion, laid the sheet on the film and set the stack's height. Then r²SCAN+rVV10 relaxed its atoms for up to about eight steps at Γ, and r²SCAN at one other k-point lined up the sheet and the film's middle by the potentials at their atoms. The insulator's edges are medians over 6 cells of the glass alone, which PET-MAD quenched and r²SCAN relaxed. They are from PBE0 with 1/ε∞ of exact exchange, in one snapshot of PET-MAD's zero-point and 300 K vibrations. The sheet is cut from the 2H crystal, as r²SCAN+rVV10 relaxes that. Its edges are the free sheet's in HSE06, each moved as spin–orbit coupling moves r²SCAN's. The code is our DFT code, but for the crystal, the spin–orbit shifts and the glass's ε∞, which are VASP's.", "check_against_measurements": {"summary": "This method failed its check, against 20 barriers for holes by photoemission on MoS₂ and WS₂ of one or more layers. A change of insulator was 1.31 eV off (root mean square), where 0.5 was allowed and predicting no change gives 1.28. The values were 1.0 eV off, and the worst, one each of TiO₂ and ZnO, 2.5 eV. Three changes of channel on silica were 0.95 eV off, against 0.57. Six conduction edges by internal photoemission were from 0.4 eV too low to 1.4 eV too high. These figures are from before hydrogen was tethered to the anions in the melt. The channel's gap, which the barrier for electrons subtracts, is unchecked, as are the density, the permittivity and the bonds.", "properties": {}}, "known_limit": "Where our DFT code holds a lanthanide's 4f shell in the core, it uses pslibrary's PAW files with an added f projector. That projector was set by agreement with VASP, so a repeat in VASP isn't wholly independent.", "caveats": ["The barriers rest on the dipoles of the film's faces, which the potential and the assumed amount of hydrogen set, and the standard errors leave that out. The potential feels no long-range field, and nothing keeps a film unpolarised. So a stack's barriers are for the film's middle, between faces whose own can differ by 2 eV. An insulator that is grown on a sheet may meet it quite differently, and its screening of the sheet's gap isn't included.", "A stack has a gap if r²SCAN gives it over 0.3 eV at its one k-point. The others are averaged in, and the mean is unsound if they are the majority.", "The learned potential treated Tb as Y. DFT has Tb with its 4f shell in the core, so the edges leave out any 4f levels.", "By our own rule, a cell is partly crystallised if its cations' strongest Bragg peak is over half a perfect crystal's. Glassy ones have 0.15 to 0.4 of it, and some lie between.", "The hybrid's gaps of these glasses can miss those of real films by about 2 eV either way. Silica's is 9.9 eV against a measured 8.9 (Afanas'ev and Stesmans, 2000).", "The quick quench leaves defects in some films, such as molecules of water, or silicon with under four anions."], "this_stack": {"electron_barrier_ev": 2.064, "hole_barrier_ev": 2.189, "r2scan_gap_at_one_k_point_ev": 2.229}, "mean_of_all_stacks": {"electron_barrier_ev": 2.242, "hole_barrier_ev": 2.011, "percent_with_a_gap": 100.0}, "partly_crystallised": false, "strongest_bragg_peak_of_the_cations": 0.337, "closest_pair_across_without_hydrogen": {"atoms": "Se–O", "angstrom": 2.86}, "hydrogens_on_no_anion": 0, "oxygens_with_two_or_more_hydrogens": 0, "quench_ps": 14.7, "structure_from_learned_potential": {"lattice_angstrom": [[11.424, 0.0, 0.0], [-5.712, 9.894, 0.0], [0.0, 0.0, 25.102]], "sites_fractional": [["W", 0.1544, 0.6509, 0.075], ["Se", 0.8224, 0.3173, 0.0098], ["Se", 0.8214, 0.3192, 0.1421], ["W", 0.3212, 0.9851, 0.0754], ["Se", 0.9879, 0.6516, 0.009], ["Se", 0.9879, 0.6514, 0.1411], ["W", 0.1547, 0.1522, 0.0756], ["Se", 0.8222, 0.8192, 0.0093], ["Se", 0.8211, 0.8167, 0.1418], ["W", 0.3204, 0.4848, 0.0751], ["Se", 0.9879, 0.1517, 0.0095], ["Se", 0.9885, 0.1515, 0.1425], ["W", 0.4882, 0.8182, 0.0754], ["Se", 0.1536, 0.484, 0.0089], ["Se", 0.155, 0.4857, 0.142], ["W", 0.4858, 0.3177, 0.0741], ["Se", 0.155, 0.9853, 0.0094], ["Se", 0.1551, 0.9854, 0.1417], ["W", 0.6542, 0.6522, 0.075], ["Se", 0.3197, 0.3181, 0.0083], ["Se", 0.3222, 0.3192, 0.1413], ["W", 0.8223, 0.9851, 0.076], ["Se", 0.4878, 0.652, 0.0088], ["Se", 0.4876, 0.6512, 0.1412], ["W", 0.6559, 0.1516, 0.0759], ["Se", 0.3216, 0.8186, 0.0091], ["Se", 0.3206, 0.8176, 0.1411], ["W", 0.8215, 0.4845, 0.0753], ["Se", 0.489, 0.1507, 0.0093], ["Se", 0.4883, 0.1537, 0.141], ["W", 0.9885, 0.8186, 0.0755], ["Se", 0.6549, 0.4857, 0.0091], ["Se", 0.6518, 0.483, 0.1397], ["W", 0.9885, 0.3182, 0.0761], ["Se", 0.6559, 0.9851, 0.0097], ["Se", 0.6549, 0.9841, 0.1421], ["O", 0.6663, 0.4342, 0.7854], ["Hf", 0.7992, 0.5559, 0.7267], ["O", 0.8214, 0.5972, 0.645], ["O", 0.6313, 0.8785, 0.4446], ["O", 0.3586, 0.7074, 0.3285], ["Tb", 0.8106, 0.3905, 0.6154], ["O", 0.2945, 0.6056, 0.7732], ["Hf", 0.6094, 0.5125, 0.6288], ["O", 0.7249, 0.487, 0.4376], ["O", 0.3302, 0.1345, 0.5249], ["Hf", 0.9927, 0.293, 0.4101], ["O", 0.1609, 0.2335, 0.4273], ["O", 0.726, 0.3737, 0.8978], ["Tb", 0.287, 0.1375, 0.6155], ["Tb", 0.529, 0.3705, 0.4004], ["Hf", 0.2174, 0.6689, 0.3828], ["O", 0.3988, 0.0095, 0.6256], ["Hf", 0.8516, 0.9153, 0.7075], ["O", 0.3103, 0.247, 0.7889], ["Tb", 0.6574, 0.0812, 0.4237], ["Hf", 0.6527, 0.2833, 0.8304], ["O", 0.9575, 0.3216, 0.5969], ["Tb", 0.4638, 0.7722, 0.4995], ["Tb", 0.4904, 0.1237, 0.3192], ["O", 0.9858, 0.6359, 0.4453], ["Hf", 0.2693, 0.4143, 0.4734], ["O", 0.3094, 0.5392, 0.4082], ["O", 0.279, 0.7488, 0.4568], ["O", 0.8242, 0.2995, 0.4173], ["O", 0.0459, 0.9784, 0.3441], ["O", 0.8797, 0.6495, 0.3466], ["Tb", 0.116, 0.5974, 0.5114], ["O", 0.6503, 0.8327, 0.6935], ["O", 0.2917, 0.9475, 0.7595], ["O", 0.3567, 0.1677, 0.3826], ["O", 0.0403, 0.4878, 0.3677], ["O", 0.1036, 0.9949, 0.5765], ["O", 0.8752, 0.4117, 0.7019], ["O", 0.0633, 0.9958, 0.7117], ["Hf", 0.5155, 0.3072, 0.5222], ["O", 0.3675, 0.1692, 0.694], ["Hf", 0.8459, 0.4725, 0.3811], ["O", 0.9279, 0.5539, 0.5533], ["O", 0.786, 0.581, 0.2325], ["O", 0.1481, 0.2298, 0.637], ["O", 0.5431, 0.2208, 0.4594], ["Hf", 0.3083, 0.0826, 0.8142], ["O", 0.1277, 0.9589, 0.4512], ["O", 0.0427, 0.3323, 0.7426], ["O", 0.4806, 0.9889, 0.2532], ["O", 0.6234, 0.3725, 0.6749], ["O", 0.4161, 0.8515, 0.6996], ["O", 0.3507, 0.4101, 0.7023], ["O", 0.869, 0.095, 0.4292], ["Hf", 0.5646, 0.0463, 0.5784], ["Tb", 0.4551, 0.649, 0.7112], ["Hf", 0.1284, 0.0892, 0.5058], ["O", 0.3046, 0.5607, 0.5305], ["O", 0.8654, 0.7598, 0.7401], ["Tb", 0.9961, 0.7834, 0.6005], ["O", 0.3055, 0.1268, 0.2849], ["O", 0.8515, 0.0455, 0.7691], ["O", 0.5125, 0.6215, 0.6248], ["O", 0.5092, 0.9909, 0.5041], ["O", 0.6504, 0.7748, 0.5339], ["Hf", 0.4597, 0.0454, 0.7066], ["O", 0.1908, 0.2789, 0.5373], ["Hf", 0.0135, 0.8167, 0.3906], ["Hf", 0.8291, 0.5995, 0.4992], ["O", 0.6074, 0.5612, 0.7138], ["Hf", 0.7974, 0.8955, 0.4806], ["O", 0.1304, 0.7851, 0.6737], ["Tb", 0.0991, 0.5393, 0.7268], ["Tb", 0.1487, 0.2224, 0.7249], ["O", 0.4624, 0.002, 0.3855], ["O", 0.9388, 0.0558, 0.5249], ["Tb", 0.289, 0.4402, 0.6069], ["Tb", 0.5565, 0.8539, 0.2848], ["O", 0.9921, 0.6375, 0.7622], ["Hf", 0.3916, 0.5411, 0.3313], ["O", 0.0128, 0.2069, 0.3357], ["Tb", 0.8476, 0.9837, 0.3516], ["O", 0.4439, 0.4062, 0.4756], ["O", 0.2489, 0.5924, 0.6573], ["O", 0.181, 0.7626, 0.569], ["O", 0.1164, 0.9475, 0.8203], ["O", 0.6274, 0.2423, 0.57], ["Hf", 0.0808, 0.8446, 0.7498], ["Hf", 0.9597, 0.1552, 0.5988], ["O", 0.4346, 0.3548, 0.5962], ["O", 0.5044, 0.1774, 0.7738], ["Hf", 0.2019, 0.1693, 0.3492], ["O", 0.9013, 0.109, 0.6765], ["Hf", 0.2907, 0.784, 0.6346], ["Tb", 0.3443, 0.0047, 0.4496], ["O", 0.5067, 0.6364, 0.2692], ["O", 0.4714, 0.8314, 0.5898], ["O", 0.6794, 0.0272, 0.3375], ["O", 0.4596, 0.1432, 0.8728], ["O", 0.5543, 0.5476, 0.3595], ["O", 0.7325, 0.0328, 0.5887], ["O", 0.7487, 0.8506, 0.2878], ["Tb", 0.7072, 0.6474, 0.2938], ["Hf", 0.4809, 0.3473, 0.7338], ["O", 0.8453, 0.8325, 0.4147], ["Hf", 0.8363, 0.2137, 0.7287], ["O", 0.843, 0.8613, 0.6285], ["O", 0.1794, 0.8152, 0.3676], ["O", 0.6709, 0.496, 0.5524], ["O", 0.657, 0.133, 0.6866], ["O", 0.6655, 0.3416, 0.3429], ["O", 0.2736, 0.3496, 0.315], ["O", 0.8866, 0.7833, 0.5191], ["O", 0.081, 0.4065, 0.4723], ["Hf", 0.6544, 0.83, 0.6102], ["O", 0.7714, 0.2263, 0.801], ["H", 0.4068, 0.955, 0.2282], ["H", 0.2738, 0.1144, 0.2487], ["H", 0.8374, 0.5362, 0.2364], ["H", 0.0435, 0.265, 0.305], ["H", 0.8294, 0.0302, 0.8062], ["H", 0.4593, 0.1463, 0.9113], ["H", 0.7297, 0.4336, 0.9253], ["H", 0.2847, 0.5658, 0.8078]]}, "structure_after_r2scan": {"lattice_angstrom": [[11.424, 0.0, 0.0], [-5.712, 9.894, 0.0], [0.0, 0.0, 25.102]], "sites_fractional": [["W", 0.0797, 0.5611, 0.0811], ["Se", 0.7454, 0.2271, 0.0154], ["Se", 0.7453, 0.2279, 0.1489], ["W", 0.2446, 0.8937, 0.0809], ["Se", 0.9121, 0.561, 0.0153], ["Se", 0.9135, 0.5606, 0.1479], ["W", 0.0787, 0.0606, 0.0814], ["Se", 0.7456, 0.7276, 0.0155], ["Se", 0.7457, 0.7271, 0.1486], ["W", 0.2456, 0.3944, 0.0813], ["Se", 0.9116, 0.0608, 0.0154], ["Se", 0.9132, 0.0612, 0.1486], ["W", 0.4121, 0.7269, 0.0819], ["Se", 0.0781, 0.3934, 0.0149], ["Se", 0.0795, 0.395, 0.1481], ["W", 0.4118, 0.2288, 0.0802], ["Se", 0.0778, 0.8937, 0.0148], ["Se", 0.0793, 0.8944, 0.1482], ["W", 0.5788, 0.5606, 0.0821], ["Se", 0.2441, 0.2275, 0.0143], ["Se", 0.246, 0.2279, 0.1476], ["W", 0.7464, 0.8941, 0.0822], ["Se", 0.4128, 0.5613, 0.0151], ["Se", 0.4115, 0.5597, 0.1484], ["W", 0.5794, 0.0614, 0.0821], ["Se", 0.2466, 0.7275, 0.0147], ["Se", 0.2453, 0.728, 0.148], ["W", 0.7452, 0.394, 0.0819], ["Se", 0.413, 0.0608, 0.0147], ["Se", 0.4106, 0.0629, 0.1463], ["W", 0.9121, 0.7273, 0.082], ["Se", 0.5799, 0.3958, 0.0147], ["Se", 0.5773, 0.3927, 0.148], ["W", 0.9119, 0.2274, 0.082], ["Se", 0.5796, 0.8944, 0.0159], ["Se", 0.5794, 0.8936, 0.1486], ["O", 0.6874, 0.4568, 0.784], ["Hf", 0.8184, 0.5818, 0.7252], ["O", 0.8418, 0.624, 0.6437], ["O", 0.6525, 0.9082, 0.4414], ["O", 0.3862, 0.741, 0.33], ["Tb", 0.8306, 0.4199, 0.6122], ["O", 0.3132, 0.6292, 0.7715], ["Hf", 0.6303, 0.5382, 0.6266], ["O", 0.7423, 0.5142, 0.435], ["O", 0.3514, 0.1632, 0.5212], ["Hf", 0.0177, 0.325, 0.4081], ["O", 0.1831, 0.2569, 0.4282], ["O", 0.7475, 0.3849, 0.8957], ["Tb", 0.3066, 0.1639, 0.6128], ["Tb", 0.5444, 0.4, 0.3948], ["Hf", 0.2407, 0.701, 0.3818], ["O", 0.4187, 0.035, 0.6237], ["Hf", 0.8758, 0.942, 0.7029], ["O", 0.3313, 0.2704, 0.7866], ["Tb", 0.6804, 0.1144, 0.4247], ["Hf", 0.6734, 0.3031, 0.827], ["O", 0.9826, 0.3523, 0.5944], ["Tb", 0.4852, 0.8007, 0.4973], ["Tb", 0.5169, 0.1458, 0.3202], ["O", 0.0045, 0.6586, 0.4433], ["Hf", 0.2918, 0.4408, 0.4741], ["O", 0.3353, 0.5768, 0.4124], ["O", 0.2972, 0.7809, 0.456], ["O", 0.8502, 0.3322, 0.4162], ["O", 0.0684, 0.0057, 0.3398], ["O", 0.9047, 0.6775, 0.3432], ["Tb", 0.1372, 0.6228, 0.51], ["O", 0.6761, 0.8635, 0.69], ["O", 0.311, 0.9738, 0.7554], ["O", 0.3782, 0.1805, 0.3851], ["O", 0.0665, 0.5171, 0.3662], ["O", 0.1224, 0.0197, 0.5726], ["O", 0.8944, 0.4386, 0.6989], ["O", 0.0877, 0.0181, 0.7046], ["Hf", 0.5387, 0.3325, 0.5185], ["O", 0.3904, 0.1965, 0.6918], ["Hf", 0.867, 0.5015, 0.3801], ["O", 0.9525, 0.5898, 0.5522], ["O", 0.7456, 0.5509, 0.2343], ["O", 0.17, 0.2548, 0.6354], ["O", 0.5693, 0.2488, 0.456], ["Hf", 0.3288, 0.1057, 0.8114], ["O", 0.1452, 0.9843, 0.4478], ["O", 0.0637, 0.3615, 0.7366], ["O", 0.4778, 0.9992, 0.2546], ["O", 0.6434, 0.3988, 0.6732], ["O", 0.4396, 0.8797, 0.6984], ["O", 0.3713, 0.4361, 0.7003], ["O", 0.8915, 0.125, 0.4246], ["Hf", 0.5917, 0.075, 0.5798], ["Tb", 0.4784, 0.6797, 0.7091], ["Hf", 0.1502, 0.1166, 0.5021], ["O", 0.3252, 0.587, 0.5299], ["O", 0.8857, 0.7871, 0.7376], ["Tb", 0.0188, 0.8076, 0.598], ["O", 0.3326, 0.158, 0.2858], ["O", 0.8951, 0.083, 0.7645], ["O", 0.5366, 0.6493, 0.6226], ["O", 0.5347, 0.0202, 0.5048], ["O", 0.6738, 0.8027, 0.5298], ["Hf", 0.4829, 0.0744, 0.7038], ["O", 0.2077, 0.304, 0.5372], ["Hf", 0.034, 0.8466, 0.3868], ["Hf", 0.8493, 0.626, 0.4963], ["O", 0.6279, 0.5872, 0.7126], ["Hf", 0.8194, 0.9242, 0.4749], ["O", 0.1502, 0.801, 0.6722], ["Tb", 0.1223, 0.5715, 0.7231], ["Tb", 0.1661, 0.2449, 0.7234], ["O", 0.4848, 0.0196, 0.3861], ["O", 0.9602, 0.0828, 0.5202], ["Tb", 0.31, 0.4667, 0.6069], ["Tb", 0.5767, 0.8825, 0.2818], ["O", 0.0105, 0.6633, 0.7611], ["Hf", 0.432, 0.5841, 0.3385], ["O", 0.0562, 0.2479, 0.3331], ["Tb", 0.8748, 0.0227, 0.3451], ["O", 0.4651, 0.4321, 0.4732], ["O", 0.2767, 0.6227, 0.6553], ["O", 0.2087, 0.7936, 0.5667], ["O", 0.1365, 0.9746, 0.8165], ["O", 0.6485, 0.2677, 0.5671], ["Hf", 0.1006, 0.8699, 0.7468], ["Hf", 0.9856, 0.1855, 0.5939], ["O", 0.4567, 0.3823, 0.5938], ["O", 0.5249, 0.2009, 0.7712], ["Hf", 0.2309, 0.1915, 0.3521], ["O", 0.9245, 0.136, 0.6714], ["Hf", 0.3157, 0.8124, 0.6324], ["Tb", 0.3639, 0.025, 0.4498], ["O", 0.5291, 0.6633, 0.2713], ["O", 0.4977, 0.8598, 0.5891], ["O", 0.702, 0.0669, 0.332], ["O", 0.481, 0.1646, 0.8699], ["O", 0.6004, 0.6075, 0.3659], ["O", 0.76, 0.0605, 0.5851], ["O", 0.7746, 0.8862, 0.2812], ["Tb", 0.7335, 0.6814, 0.2931], ["Hf", 0.5009, 0.3738, 0.732], ["O", 0.8655, 0.8655, 0.4072], ["Hf", 0.8605, 0.2427, 0.7223], ["O", 0.8658, 0.8849, 0.6247], ["O", 0.2007, 0.8444, 0.3651], ["O", 0.6948, 0.52, 0.5509], ["O", 0.6786, 0.1607, 0.6777], ["O", 0.6878, 0.3706, 0.3413], ["O", 0.3515, 0.3872, 0.3351], ["O", 0.9063, 0.8104, 0.5129], ["O", 0.1013, 0.429, 0.4718], ["Hf", 0.6794, 0.8563, 0.606], ["O", 0.7878, 0.2449, 0.7942], ["H", 0.3861, 0.9565, 0.2419], ["H", 0.3054, 0.1538, 0.2493], ["H", 0.7544, 0.4759, 0.2468], ["H", 0.072, 0.3039, 0.3022], ["H", 0.8747, 0.0687, 0.8019], ["H", 0.4816, 0.1661, 0.9083], ["H", 0.7864, 0.4504, 0.9237], ["H", 0.3033, 0.5798, 0.8037]]}, "definitions": "The barrier for holes is the channel's valence edge less the insulator's, and that for electrons is the insulator's conduction edge less the channel's. By our own rule, the glass's valence edge passes over one filled level for every 20 anions, which in oxides usually puts it 0.2 to 0.7 eV under the highest, and with nitrogen can put it further. Its conduction edge passes over up to as many empty levels that are spread over fewer than ten atoms.", "run_times": ["r²SCAN and HSE06 on the channel in our DFT code, 2 runs (3 to 12 atoms): 24 to 45 s each on 16 vCPUs (AMD EPYC, Intel Xeon).", "melt, quench and vibrations of the glass with PET-MAD, 6 runs (98 atoms): 1,477 to 5,778 s each on 4 vCPUs (AMD EPYC).", "r²SCAN relaxation of the glass in our DFT code, 6 runs (98 atoms): 142 to 826 s each on 16 vCPUs (AMD EPYC, Intel Xeon).", "levels of the glass in our DFT code, once with HSE06 and twice with dielectric-dependent PBE0, 6 runs (98 atoms): 425 to 675 s each on 16 vCPUs (AMD EPYC).", "melt and quench of the film with PET-MAD, 16 runs (124 atoms): 1,790 to 3,581 s each on 4 vCPUs (AMD EPYC).", "relaxation of the sheet on the film with PET-MAD and D3, 16 runs (160 atoms): 363 to 1,003 s each on 4 vCPUs (AMD EPYC).", "r²SCAN+rVV10 relaxation of the stack in our DFT code, 16 runs (160 atoms): 100 to 178 s each on 16 vCPUs (AMD EPYC, Intel Xeon)."]}